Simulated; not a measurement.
{"formula": "Li3Nd2PmSe6", "space_group": "C2/m", "property": "orbital make-up of the electronic states", "method": {"name": "r²SCAN, with Löwdin's projections of the states", "program": "our DFT code", "known_error": "In our tests on 61 crystals, our DFT code and VASP agreed within 0.05 eV on a centre and 1 point on a share nine times in ten, but another choice of orbitals often changes a share by 10 to 60% of itself, and typically moves a centre by 0.1 eV, or by 0.3 for an early metal's d and 0.7 for a metal's p."}, "notes": ["Our DFT code projects the states on free atoms' orbitals, made orthogonal by Löwdin's method, and our own script averages over energy, so counts and shares are approximate.", "A shell's centre is the mean energy of the middle 80% of its filled states, over all its element's atoms, and its marks are the means around their 10% and 90% points. Its count includes its share of the bonds, so a formally empty shell has one too.", "Energies are from the valence-band top, and states are counted down to −17 eV. A shell may have gaps between its marks, so its centre is a mean and needn't be a level. Weight in a distant band can pull a mark far out, and the centre too.", "The shares of the highest filled and the lowest empty state are means over any states that are degenerate with them. Those within 0.3 eV can differ, since a flatter band nearby can outweigh that state.", "The rest of the states lies in shells that aren't named, such as most elements' outer s, or in no orbital, as between the atoms. Most metals' empty p shells aren't projected on, so their neighbours' counts and shares take in part of that weight.", "The d shells of Nd and Pm are wide enough to take in part of the neighbours' states, so their weight in the filled states can be too high.", "These states are calculated without spin–orbit coupling, which would split Se 4p.", "The remaining notes are on the crystal's structure and ground state.", "Nd and Pm are calculated as trivalent, with their 4f electrons held in the core, so those moments and levels are left out. Their PAW files are pslibrary's, regenerated with an added f projector that was set by agreement with VASP.", "The gap in r²SCAN is typically 20 to 30% too narrow, by our tests."], "values": {"filled_shells": {"Nd 5d": {"electrons_per_atom": 1.8, "centre_eV": null, "lower_mark_eV": null, "upper_mark_eV": -1.1}, "Pm 5d": {"electrons_per_atom": 1.8, "centre_eV": null, "lower_mark_eV": null, "upper_mark_eV": -1.1}, "Se 4p": {"electrons_per_atom": 4.8, "centre_eV": -1.76, "lower_mark_eV": -3.0, "upper_mark_eV": -0.7}}, "shares_within_0.3_eV_of_the_valence_band_top_percent": {"Se 4p": 96, "Nd 5d": 1, "Pm 5d": 1, "the rest": 2}, "shares_within_0.3_eV_of_the_conduction_band_bottom_percent": {"Nd 5d": 56, "Pm 5d": 27, "Se 4p": 10, "the rest": 7}, "shares_of_the_highest_filled_state_percent": {"Se 4p": 97, "the rest": 3}, "shares_of_the_lowest_empty_state_percent": {"Nd 5d": 58, "Pm 5d": 27, "Se 4p": 8, "the rest": 7}}, "structure": {"cell": {"a": 7.258, "b": 12.572, "c": 6.968, "beta": 110.31}, "sites": [["Li", "2a", 0, 0, 0], ["Li", "4g", 0, 0.3344, 0], ["Nd", "4h", 0, 0.1668, 0.5], ["Pm", "2d", 0, 0.5, 0.5], ["Se", "4i", 0.2542, 0, 0.7573], ["Se", "8j", 0.2483, 0.1658, 0.2423]], "relaxed_in": "r²SCAN", "starting_structure": "a calculated one from the Alexandria database"}, "ground_state": {"method": "r²SCAN", "program": "our DFT code", "energy_above_hull_meV_per_atom": 0, "magnetic_order_without_4f_moments": "none"}, "notes_on_the_results": {"notes": ["Part of Nd 5d lies far down, among the s bands, which pull its lower mark down to −9.9 eV, and can pull its centre too, which comes out at −2.69 eV, so neither is given as a value.", "Part of Pm 5d lies far down, among the s bands, which pull its lower mark down to −10.0 eV, and can pull its centre too, which comes out at −2.70 eV, so neither is given as a value."]}, "run_times": {"this_property": ["Our DFT code, r²SCAN single point with density of states (12 atoms, 100 k-points, 900-point k-mesh for the density of states): 22 s on 16 vCPUs (AMD EPYC)."]}}